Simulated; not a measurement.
{"film": "amorphous In–Ga–Zn oxide (In:Ga:Zn = 2:1:2)", "defect": "one added H", "method": "Plane-wave PAW DFT in VASP 6.6.1, with the potentials In_d, Ga_d_GW, Zn, O and H, at 450 eV, in a periodic amorphous cell of about 72 metal atoms, made self-consistent at the one k-point (¼, ¼, ¼). Each run begins with a rough one in PBEsol, which in a charged cell gives a BRMIX warning, as it starts from neutral atoms. Every run is a single point at a structure that r²SCAN relaxed in our DFT code, in a cell that a learned potential had quenched. A defect's structure is a minimum from a search about one site. It needn't be the lowest there, nor its charge the stable one. The cell has one defect for about 100 O, and a uniform background cancels any charge. Its O are matched to the perfect film's by the least movement, which also names any vacant site, and a distance from the defect is from the nearest of that site and its H. r²SCAN and LAK are meta-GGAs, and HSE06 is a screened hybrid. A quadrupole coupling, as NMR sees it, is C_Q = eQV_zz/h, where V_zz is the largest principal value in size of the electric field gradient at the nucleus, with the atoms at rest and no spin. η is that tensor's asymmetry, from 0 to 1, and near 1 the sign of C_Q means little. Q is 2.85783 for ²H, −25.58 for ¹⁷O, 772 for ¹¹⁵In, 107 for ⁷¹Ga and 122 for ⁶⁷Zn, in mb (Pyykkö, Mol. Phys. 116, 1328, 2018), the last good to 8%. The cores are frozen, so their polarisation is left out. The atoms described are any H, any hydroxyl's O, the nearest metal to any H on metal and, where electrons are trapped, the nearby metal or pair of metals whose spheres gain most s electrons in r²SCAN. Beside an H, those must also match the metals that hold the electrons in our DFT code. If that leaves no O or no metal, the most changed one is added, which is that within 4 Å whose 1s level the defect moves most, up or down. In, Ga and Zn count as bonded to O within 2.65, 2.35 and 2.5 Å, and to H within 2.45, 2.2 and 2.25, and H to O within 1.3.", "film's_making": "The film is modelled by 7 cubic, periodic and stoichiometric cells of 161 atoms, with no surface and no hydrogen of their own. A learned potential cooled each from a melt, at 10 K/ps from 1,900 to 700 K, at no pressure. 1 more of this film's cells was dropped for beginning to crystallise. r²SCAN relaxed the cells to zero pressure, though a cube keeps a shear stress of about 1 GPa, and aged them: it put a vacancy (neutral, and +2) or a proton at each O, or a hydride beside each metal atom, relaxed, undid that and relaxed again, and kept any form that was over 0.04 eV lower with no O–O or metal–metal bond. A wider search can still find lower ones. A sputtered or ALD film isn't made so, and its structure may differ.", "known_errors": "Against PySCF's r²SCAN with all electrons in 11 small molecules, the gradients at In, Ga and Zn were on average 10 to 12% too small with the usual potentials, and 2 to 4% with semicore ones, which free the next s and p shells. With either they were about 4% too small at O, and 3% too large at H. In four cells of amorphous InGaZnO₄, semicore potentials raised In's by 10%, Ga's by 9% and Zn's by 4%. No value here is corrected for that. In five defects' cells with the usual potentials, a cutoff of 600 eV or four k-points moved an element's in r²SCAN by under 1% on average. No larger cell was tried, and no second code has repeated a film.", "lab_check": "Against seven measured couplings of Zn, Ga and O in crystalline oxides and hydroxides, r²SCAN's median miss was 20%, which misses our bar of 15%, LAK's 20% and HSE06's 18%. r²SCAN's were 20 to 26% too small at three Ga, 43% at the one Zn, and up to 17% too large at three O. With semicore potentials, which we tried afterwards, its median miss was 18%. We found none at In or H, or in a film.", "series": "Quadrupole couplings: added H atoms in amorphous In–Ga–Zn oxide (In:Ga:Zn = 2:1:2)", "cell": {"name": "cell 6, site 117", "atoms_with_no_defect": "In28 Ga14 Zn28 O91", "side_Å": 12.82, "film's_density_g/cm³": 6.03}, "charge": "−1", "hydrogen_is": "H on metal", "atoms_within_4_Å_of_the_defect_or_described_below,_by_their_numbers_in_this_cell,_xyz_in_Å": "H 161: 0.00 0.00 0.00; Zn 66: -1.32 -0.44 0.89; Ga 31: 1.42 1.32 0.59; Zn 42: 0.22 0.89 -1.83; O 75: 0.32 2.38 -0.44; O 113: -0.55 -2.17 1.53; O 91: 1.52 0.41 2.22; O 81: -1.63 0.26 -2.22; O 77: 2.72 0.41 -0.47; O 153: 1.25 -0.84 -2.67; Ga 33: 2.53 -1.19 -1.33; O 109: 2.02 -2.44 -0.08; O 76: -0.81 -2.86 -1.13; O 117: -3.08 -0.90 0.12; O 111: -2.24 0.73 2.22; Zn 61: 0.68 -1.43 2.83; Ga 34: 0.43 -3.36 0.19; In 7: -2.64 -1.73 -1.68; Zn 46: 0.07 -2.34 -2.83; In 18: -2.70 2.04 -1.99; O 158: 2.69 2.79 0.71; O 98: 0.95 1.87 -3.34", "about_this_form": ["This form came from a search for H on metal, which usually isn't the lowest at this charge: in r²SCAN a hydroxyl beside a metal–metal bond is often lower."], "nuclei": [{"nucleus": "²H of atom 161", "is": "an H on metal", "neighbours_(and_how_many_O_each_metal_has)": "Zn at 1.65 Å (3 O), Ga at 2.03 Å (4 O), Zn at 2.05 Å (4 O); nearest O at 2.44 and 2.71 Å", "C_Q_MHz": {"r²SCAN": 0.053, "LAK": 0.055, "HSE06": 0.055}, "η": {"r²SCAN": 0.31, "LAK": 0.32, "HSE06": 0.33}}, {"nucleus": "¹⁷O of atom 75", "is": "the most changed O within 4 Å", "neighbours_(and_how_many_O_each_metal_has)": "Ga at 1.84 Å (4 O), Zn at 2.02 Å (5 O), Zn at 2.04 Å (4 O)", "from_the_defect_Å": 2.44, "in_the_perfect_film": "Ga at 1.80 Å (4 O), Zn at 1.92 Å (4 O), Zn at 1.96 Å (4 O)", "moved_from_there_Å": 1.62, "in_the_perfect_film_in_r²SCAN": {"C_Q_MHz": 4.16, "η": 0.41}, "C_Q_MHz": {"r²SCAN": 4.8, "LAK": 4.51, "HSE06": 4.95}, "η": {"r²SCAN": 0.05, "LAK": 0.07, "HSE06": 0.07}}, {"nucleus": "⁶⁷Zn of atom 66", "is": "the nearest metal to an H on metal", "neighbours": "O at 1.98, 2.00 and 2.00 Å; H at 1.65 Å; nearest metal In at 2.94 Å", "from_the_defect_Å": 1.65, "in_the_perfect_film": "O at 1.96, 1.97, 2.00 and 2.00 Å; nearest metal In at 2.90 Å", "moved_from_there_Å": 0.13, "in_the_perfect_film_in_r²SCAN": {"C_Q_MHz": 11.9, "η": 0.75}, "C_Q_MHz": {"r²SCAN": -14.7, "LAK": -15.1, "HSE06": -15.6}, "η": {"r²SCAN": 0.68, "LAK": 0.67, "HSE06": 0.64}}], "other_atoms_within_4_Å": {"columns": "the atom (and its neighbours), its distance from the defect in Å, C_Q in MHz in the perfect film in r²SCAN, the same here in r²SCAN, LAK and HSE06, and η here in r²SCAN", "rows": ["Ga 31 (4 O and 1 H, was 4 O) 2.03 15.5 -23.7 -23.7 -24.9 0.36", "Zn 42 (4 O and 1 H, was 4 O) 2.05 -17.5 18.8 19.3 19.3 0.36", "O 113 (Ga2Zn2) 2.71 -2.37 2.56 2.53 2.60 0.83", "O 91 (InGaZn2) 2.72 -2.33 -2.70 -2.54 -2.82 0.24", "O 81 (In3Zn) 2.77 -1.85 -2.47 -2.34 -2.58 0.75", "O 77 (InGa2) 2.79 5.57 4.98 4.60 5.22 0.27", "O 153 (InGaZn2) 3.06 -2.19 2.50 2.34 2.63 0.81", "Ga 33 (4 O) 3.10 10.4 -7.2 -7.1 -7.5 0.87", "O 109 (Ga2Zn) 3.17 4.75 4.93 4.55 5.15 0.37", "O 76 (In2GaZn) 3.18 3.64 3.61 3.44 3.72 0.59", "O 117 (In2Zn) 3.21 4.30 4.20 3.95 4.38 0.72", "O 111 (InGaZn) 3.24 4.71 5.15 4.66 5.40 0.66", "Zn 61 (4 O) 3.24 -16.6 -18.3 -18.6 -18.9 0.79", "Ga 34 (5 O) 3.40 -21.7 -18.7 -19.0 -19.5 0.74", "In 7 (6 O) 3.58 -206 -272 -272 -287 0.56", "Zn 46 (4 O) 3.67 16.5 -17.1 -17.3 -17.7 0.92", "In 18 (4 O) 3.92 243 278 275 295 0.34", "O 158 (InGaZn2, was GaZn2) 3.94 3.74 1.67 1.58 1.78 0.43", "O 98 (In2Zn) 3.94 6.02 5.46 5.02 5.75 0.81"]}, "run_times": ["r²SCAN ground state, with core levels and field gradients, in VASP, 2 runs (161 to 162 atoms): 481 to 638 s each on 16 vCPUs (AMD EPYC, Intel Xeon).", "LAK ground state, with core levels and field gradients, in VASP (162 atoms): 540 s on 16 vCPUs (Intel Xeon).", "HSE06 ground state, with core levels and field gradients, in VASP (162 atoms): 2,591 s on 16 vCPUs (Intel Xeon)."]}